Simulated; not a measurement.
{"material": "amorphous SiO₂/largely crystalline HfO₂ with an oxide layer of 50% Li and 50% Sr", "family": "dipole layers between amorphous silica and largely crystalline hafnia", "design": {"dopant": "Sr", "codopant": "Li", "share": 50}, "added_cations_1e14_per_cm2": {"Li": 3.63, "Sr": 3.63}, "method": "Learned potentials made this structure. NEP89 quenched the two films, and PET-MAD relaxed them, and then, with every mass set to 25 u, melted the middle of the stack at 5000 K, held it at 3200 K for 4.5 ps, cooled it to 1400 K in 9 ps and then to 100 K, and relaxed it. r²SCAN at 500 eV (PAW, Γ point, dipole correction) then relaxed it for up to 12 steps, towards 0.12 eV/Å. Atoms tagged 0 stayed where the potentials put them, and those tagged 2 moved as one body. The undoped stacks' and crystalline oxides' values were calculated beforehand in the DFT code, with the same PAW files. A threshold shift is the vacuum step of a blank, which is the same stack with a layer of HfO₂, less this stack's.", "check_against_measurements": "This method missed its check: for six elements, differences between mean shifts were 0.32 V off, where 0.25 was allowed and predicting no change gives 0.44. That supports a large change's direction, and not its size. The other quantities are unchecked. No measured shift was compared for Li. Measured with Sr alone, in other stacks: the most negative of five caps of unknown dose (Kirsch et al., Applied Physics Letters, 2008), whose shifts were 0.25 to 0.6 V in size (Sivasubramani et al., VLSI Symposium 2007).", "limits": "There is no silicon channel, gate metal or fixed charge, and the layer was put at the interface by hand. The potentials have no explicit long-range electrostatics. PET-MAD's energies favour large dipoles more than r²SCAN's do, so it probably exaggerates differences between layers. The slab's free faces can set its gap. The melt's height is fixed by an assumed volume for each oxide, which the added thickness mostly repeats.", "note": "This is one small glass. Its step scatters from glass to glass by 0.6 to 1.2 V, depending on the layer, so only the mean of many is a prediction. A state's shares are as the DFT code divides it among the atoms, and another division would give other shares.", "zero_of_the_shifts": "The blank only adds HfO₂ to HfO₂, which should shift nothing, yet its vacuum step lies 0.26 ± 0.05 V from that of the stack with no layer, for an unknown cause. So the zero of these shifts is unsure by about that much, and those from the blank were mostly more negative than the measured ones.", "threshold_shift_of_all_cells_V": {"mean": -0.884, "standard_error": 0.082, "cells": 128, "mean_from_the_stack_with_no_layer": -0.619}, "r2SCAN": {"vacuum_step_hafnia_less_silica_eV": 0.576, "slab_gap_eV": 3.37, "highest_filled_state_shares": {"O": 0.95, "Si": 0.0, "Hf": 0.05, "Li": 0.0, "Sr": 0.0}, "lowest_empty_state_shares": {"O": 0.61, "Si": 0.36, "Hf": 0.0, "Li": 0.02, "Sr": 0.01}, "threshold_shift_V": -1.542, "largest_force_left_eV_per_angstrom": 0.096, "dopants": {"Li": {"effective_coordination_number": 2.84, "oxygen_bond_angstrom": 1.893, "share_of_its_oxygens_on_Si": 0.67, "share_of_its_oxygens_on_Hf": 0.67}, "Sr": {"effective_coordination_number": 4.52, "oxygen_bond_angstrom": 2.482, "share_of_its_oxygens_on_Si": 0.61, "share_of_its_oxygens_on_Hf": 0.5}}, "Si_O_Si_bridges": 40, "oxygens_on_one_Si": 16, "O_O_bonds": 0}, "HSE06_on_that_structure": {"vacuum_step_hafnia_less_silica_eV": 0.557, "slab_gap_eV": 4.292}, "structure_from_the_learned_potentials": {"cell_angstrom": [10.5, 10.5, 28.0], "elements": "O Si Si Si O O O Si O O O O O O O Si O O Si Si O O Si O O Si O O Si O Si O Si O Si O O O Si O O O O O Si Si O O O Si O O O O Si O O Si O O O O O Si O Si O Si Si Si O O O O Hf O O O Hf Hf O Hf O Hf Hf O O Hf O O O O Hf O O O O Hf Hf O O O Hf O O Hf O O O O Hf O Hf Hf O O Hf Hf Hf O O O O O O O O O Hf O O Hf Hf Hf Hf O O O O Hf O O O O Li Li O Li O Sr Li O Sr O O Sr O Sr", "tags": "00010101100101010011101101110001011110000001000010010101011110101100010112121211111222221212111212222222112122211212121121221211112122121122211111111111111111", "positions_angstrom": [[7.743, 0.365, 5.411], [9.655, 6.299, 8.029], [7.18, 1.645, 6.286], [0.927, 7.375, 13.768], [1.966, 5.513, 5.613], [2.387, 3.384, 9.522], [10.245, 7.582, 7.244], [2.472, 9.728, 10.137], [2.464, 0.899, 10.388], [6.762, 8.245, 5.216], [7.498, 1.3, 7.864], [0.165, 2.426, 10.659], [8.402, 5.485, 7.379], [5.589, 0.278, 11.831], [0.429, 5.288, 7.951], [9.681, 1.73, 11.808], [3.124, 0.401, 6.637], [3.268, 7.054, 7.375], [2.354, 7.57, 18.313], [5.456, 6.486, 10.998], [7.757, 9.686, 12.566], [9.973, 4.476, 5.659], [4.89, 9.247, 12.125], [4.538, 9.024, 13.679], [5.882, 6.712, 7.204], [0.739, 9.766, 12.186], [8.034, 1.694, 11.524], [7.337, 10.122, 9.966], [1.796, 0.036, 7.507], [5.55, 1.588, 6.086], [4.544, 6.226, 7.962], [1.201, 9.024, 10.813], [3.195, 3.532, 8.054], [9.181, 6.586, 9.492], [3.315, 5.703, 13.235], [3.001, 4.162, 13.378], [1.62, 8.376, 14.887], [1.057, 1.199, 8.401], [6.973, 10.341, 8.413], [4.412, 6.795, 5.077], [4.245, 4.676, 7.579], [9.366, 8.758, 5.225], [4.045, 2.17, 8.162], [3.964, 6.354, 14.602], [7.913, 9.271, 5.805], [8.308, 4.665, 5.982], [7.144, 5.593, 5.178], [2.264, 9.379, 8.552], [6.867, 5.784, 10.925], [2.872, 6.86, 5.797], [5.365, 10.351, 8.055], [4.705, 6.477, 9.534], [7.734, 9.245, 7.454], [3.754, 9.239, 10.949], [6.051, 6.814, 5.592], [2.062, 6.71, 12.857], [7.751, 3.126, 5.956], [7.227, 0.242, 11.517], [0.094, 5.209, 17.081], [10.414, 0.13, 14.806], [3.544, 7.49, 19.381], [1.903, 3.441, 7.041], [10.006, 0.159, 11.658], [0.908, 4.65, 6.518], [5.823, 8.022, 11.531], [1.022, 9.748, 15.635], [0.64, 10.018, 6.536], [0.274, 8.526, 6.045], [4.538, 0.976, 7.204], [1.451, 2.033, 9.729], [1.712, 7.989, 5.407], [10.047, 2.286, 13.275], [7.863, 7.041, 15.477], [2.14, 5.763, 21.102], [4.761, 2.657, 18.812], [10.113, 2.268, 20.895], [2.868, 8.573, 17.134], [2.141, 9.264, 21.105], [2.166, 4.084, 17.742], [4.573, 5.778, 18.798], [5.691, 2.064, 17.021], [9.544, 5.353, 18.832], [2.258, 0.287, 15.771], [3.606, 9.262, 22.502], [6.271, 0.52, 21.4], [7.386, 2.271, 21.103], [4.858, 5.769, 20.918], [6.271, 7.517, 21.401], [5.255, 9.915, 16.342], [4.901, 0.516, 22.875], [2.511, 6.062, 17.697], [7.716, 4.02, 22.919], [9.788, 9.258, 18.737], [0.959, 7.834, 19.1], [0.73, 3.915, 19.208], [7.383, 9.269, 21.105], [3.05, 2.056, 17.617], [3.606, 2.262, 22.502], [8.863, 2.268, 22.483], [10.155, 7.518, 22.85], [7.715, 0.52, 22.918], [10.112, 5.767, 20.895], [3.605, 5.763, 22.5], [4.858, 9.268, 20.919], [0.217, 9.342, 16.966], [9.911, 2.161, 18.83], [2.458, 7.512, 22.919], [6.114, 7.282, 19.237], [2.458, 4.013, 22.918], [4.902, 7.514, 22.876], [1.026, 0.513, 21.383], [8.654, 3.626, 19.043], [9.15, 5.522, 15.689], [1.026, 4.013, 21.38], [8.398, 3.822, 15.061], [2.458, 0.512, 22.923], [4.161, 8.123, 15.602], [8.863, 5.767, 22.483], [9.378, 2.075, 15.241], [5.934, 4.175, 19.276], [10.156, 4.014, 22.851], [7.994, 5.445, 17.43], [10.154, 0.517, 22.851], [4.902, 4.016, 22.876], [8.929, 7.391, 18.829], [4.859, 2.27, 20.919], [5.807, 0.686, 19.185], [4.503, 2.09, 14.493], [6.911, 0.441, 17.523], [0.675, 0.467, 19.235], [2.141, 2.261, 21.105], [7.22, 7.281, 17.542], [1.026, 7.514, 21.381], [8.862, 9.267, 22.483], [4.132, 1.108, 16.049], [7.385, 5.768, 21.104], [5.274, 6.997, 16.828], [0.058, 2.326, 16.847], [7.716, 7.517, 22.917], [6.271, 4.018, 21.401], [10.111, 9.267, 20.895], [3.28, 4.09, 19.403], [7.862, 9.159, 17.32], [4.414, 5.844, 12.033], [7.758, 5.345, 9.441], [1.755, 0.678, 17.746], [4.247, 4.318, 17.229], [1.304, 1.245, 14.1], [0.004, 8.463, 12.932], [5.584, 4.244, 15.354], [4.763, 8.885, 19.169], [10.395, 6.313, 14.326], [8.452, 7.676, 11.358], [7.872, 1.009, 15.761], [8.63, 0.605, 18.658], [8.336, 9.271, 14.805], [1.889, 0.114, 12.866], [3.681, 2.139, 12.312]]}, "structure_after_r2SCAN": {"cell_angstrom": [10.5, 10.5, 28.0], "elements": "O Si Si Si O O O Si O O O O O O O Si O O Si Si O O Si O O Si O O Si O Si O Si O Si O O O Si O O O O O Si Si O O O Si O O O O Si O O Si O O O O O Si O Si O Si Si Si O O O O Hf O O O Hf Hf O Hf O Hf Hf O O Hf O O O O Hf O O O O Hf Hf O O O Hf O O Hf O O O O Hf O Hf Hf O O Hf Hf Hf O O O O O O O O O Hf O O Hf Hf Hf Hf O O O O Hf O O O O Li Li O Li O Sr Li O Sr O O Sr O Sr", "tags": "00010101100101010011101101110001011110000001000010010101011110101100010112121211111222221212111212222222112122211212121121221211112122121122211111111111111111", "positions_angstrom": [[7.743, 0.365, 5.411], [9.655, 6.299, 8.029], [7.18, 1.645, 6.286], [0.798, 7.007, 13.743], [1.966, 5.513, 5.613], [2.377, 3.342, 9.512], [10.245, 7.582, 7.244], [2.574, 9.641, 10.135], [2.464, 0.806, 10.396], [6.762, 8.245, 5.216], [7.498, 1.3, 7.864], [0.201, 2.301, 10.735], [8.402, 5.485, 7.379], [5.775, -0.014, 12.057], [0.429, 5.288, 7.951], [9.807, 1.459, 11.866], [3.124, 0.401, 6.637], [3.268, 7.054, 7.375], [2.196, 7.116, 18.325], [5.404, 6.29, 10.996], [7.974, 9.277, 12.452], [9.973, 4.476, 5.659], [4.94, 9.014, 12.176], [4.468, 8.726, 13.68], [5.882, 6.712, 7.204], [0.842, 9.461, 12.153], [8.159, 1.389, 11.669], [7.292, 10.087, 9.949], [1.796, 0.036, 7.507], [5.55, 1.588, 6.086], [4.544, 6.226, 7.962], [1.434, 8.753, 10.816], [3.195, 3.532, 8.054], [9.118, 6.578, 9.481], [3.303, 5.373, 13.208], [3.165, 3.804, 13.334], [1.474, 7.935, 14.918], [1.057, 1.199, 8.401], [6.973, 10.341, 8.413], [4.412, 6.795, 5.077], [4.245, 4.676, 7.579], [9.366, 8.758, 5.225], [4.045, 2.17, 8.162], [3.953, 6.039, 14.549], [7.913, 9.271, 5.805], [8.308, 4.665, 5.982], [7.144, 5.593, 5.178], [2.264, 9.379, 8.552], [6.76, 5.483, 10.866], [2.872, 6.86, 5.797], [5.365, 10.351, 8.055], [4.71, 6.475, 9.516], [7.734, 9.245, 7.454], [3.94, 9.249, 10.878], [6.051, 6.814, 5.592], [1.909, 6.207, 12.926], [7.751, 3.126, 5.956], [7.365, -0.066, 11.565], [-0.086, 4.862, 17.042], [10.334, -0.283, 14.804], [3.367, 7.033, 19.414], [1.903, 3.441, 7.041], [10.2, -0.071, 11.553], [0.908, 4.65, 6.518], [5.845, 7.762, 11.602], [0.898, 9.317, 15.671], [0.64, 10.018, 6.536], [0.274, 8.526, 6.045], [4.538, 0.976, 7.204], [1.47, 1.975, 9.763], [1.712, 7.989, 5.407], [10.182, 1.937, 13.358], [7.66, 6.671, 15.467], [1.98, 5.327, 21.12], [4.622, 2.217, 18.856], [9.953, 1.831, 20.913], [2.725, 8.134, 17.16], [1.981, 8.827, 21.122], [2.042, 3.625, 17.763], [4.417, 5.342, 18.829], [5.58, 1.647, 17.058], [9.392, 4.932, 18.82], [2.165, -0.178, 15.816], [3.447, 8.826, 22.52], [6.111, 0.083, 21.418], [7.226, 1.834, 21.121], [4.699, 5.332, 20.936], [6.111, 7.081, 21.418], [5.166, 9.484, 16.349], [4.742, 0.08, 22.893], [2.35, 5.615, 17.699], [7.557, 3.583, 22.937], [9.638, 8.827, 18.765], [0.798, 7.397, 19.098], [0.575, 3.516, 19.208], [7.224, 8.832, 21.123], [2.931, 1.605, 17.659], [3.447, 1.825, 22.52], [8.704, 1.831, 22.501], [9.996, 7.081, 22.868], [7.555, 0.084, 22.936], [9.952, 5.33, 20.913], [3.446, 5.326, 22.518], [4.698, 8.831, 20.937], [0.049, 8.918, 16.971], [9.806, 1.743, 18.856], [2.299, 7.075, 22.936], [5.957, 6.849, 19.25], [2.299, 3.576, 22.936], [4.742, 7.077, 22.893], [0.867, 0.076, 21.401], [8.515, 3.189, 18.984], [8.987, 5.165, 15.67], [0.867, 3.576, 21.398], [8.356, 3.425, 15.033], [2.298, 0.076, 22.941], [4.053, 7.751, 15.649], [8.704, 5.33, 22.5], [9.361, 1.694, 15.28], [5.784, 3.744, 19.287], [9.997, 3.578, 22.869], [7.831, 5.042, 17.394], [9.994, 0.081, 22.868], [4.742, 3.58, 22.894], [8.762, 6.961, 18.838], [4.7, 1.833, 20.937], [5.674, 0.253, 19.202], [4.381, 1.688, 14.589], [6.821, 0.054, 17.567], [0.544, 0.029, 19.248], [1.981, 1.825, 21.122], [7.062, 6.879, 17.559], [0.866, 7.077, 21.398], [8.702, 8.83, 22.501], [4.027, 0.673, 16.114], [7.226, 5.331, 21.121], [5.102, 6.595, 16.868], [0.029, 1.957, 16.87], [7.557, 7.081, 22.935], [6.111, 3.582, 21.419], [9.952, 8.831, 20.913], [3.132, 3.645, 19.429], [7.725, 8.755, 17.347], [4.262, 5.676, 11.92], [7.611, 5.438, 9.265], [1.674, 0.2, 17.806], [4.092, 3.883, 17.243], [1.282, 0.832, 14.158], [0.073, 8.156, 12.816], [5.484, 3.808, 15.414], [4.598, 8.418, 19.196], [10.076, 6.078, 14.183], [8.514, 7.063, 11.66], [7.839, 0.647, 15.817], [8.51, 0.196, 18.702], [8.185, 8.917, 14.831], [1.968, -0.21, 12.9], [3.742, 1.719, 12.39]]}, "run_times": ["melt and quench of 2 cells with the learned potential PET-MAD, 64 runs (158 atoms): 2,682 to 5,552 s each on 4 vCPUs (AMD EPYC, Intel Xeon).", "r²SCAN relaxation, 128 runs (158 atoms): 75 to 1,528 s each on 16 vCPUs (AMD EPYC, Intel Xeon).", "HSE06 single point, 4 runs (158 atoms): 374 to 922 s each on 16 vCPUs (AMD EPYC, Intel Xeon)."]}